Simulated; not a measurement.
{"material": "HfO2 with Ga on 12.5% of the cation sites and Nb on 12.5% of the cation sites, stress-free", "wanted": "its permittivity, stiffness and piezoelectric constants", "series": ["Fluorite oxides with 4 Ga on cation sites and 4 Nb on cation sites, in a cell of 32 formula units, stress-free: the host changes", "HfO2 with 4 X on cation sites and 4 Nb on cation sites, in a cell of 32 formula units, stress-free: the element X changes", "HfO2 with n Ga on cation sites and n Nb on cation sites, in a cell of 32 formula units, stress-free: the number n changes"], "method": "Plane-wave PAW DFT in our DFT code, at 0 K, in a neutral periodic cell of 32 formula units, Hf24Ga4Nb4O64, with a smooth cutoff centred at 570 eV (510 in HSE06). Structures were searched with the learned potential PET-MAD, and relaxed on the forces of r²SCAN+rVV10. The cations are in one fixed quasi-random arrangement. The search for the tetragonal phase leans against forms in which Hf and Zr lose their eighth bond, so such a form can lie lower. The cell's edges are relaxed and its angles held, but for the monoclinic one. Values in r²SCAN, PBEsol, LDA and HSE06 are each relaxed again in that functional, on its own lattice. Gaps are between the last filled and the first empty level on four k-points that include Γ, after a search for lower electronic states. Optical permittivities and Born charges are by perturbation theory, on k-points that our DFT code refines. The ions' harmonic response, the stiffness and the Berry phases are by finite differences on the k-point (¼, ¼, ¼), and in HSE06 on those four points.", "definitions": "Permittivities are relative and at fixed strain, stiffnesses are at fixed field, and piezoelectric constants are the proper ones. All are those of one domain, with no part from moving walls, hopping defects or a change of phase. Axes 1, 2 and 3 are x, y and z, which lie along or near each cell's a, b and c. In the polar phase a is the long axis, and c points along the polarisation as counted from the fluorite structure. The tetragonal phase has a cell like the fluorite's, and its fourfold axis is that of its largest shift, which is usually a. d33f is along c, with the plane across it clamped. A mean is a third of the trace. The effective polar frequency is that at which one vibration with all the Born charges' strength would give the ions' part of the permittivity. The shifts are means along axis 3, for a field or a strain along it, and linearity is tested only there. Coordinations are Hoppe's effective ones.", "known_errors": ["Mean errors of r²SCAN+rVV10 against measurements at room temperature, with marks that were set beforehand: monoclinic and polar fluorites' static permittivity, 17% on 4 values (mark 25%); bulk yttria-stabilised zirconia's static permittivity, 21% on 4 values (mark 20%) and 44% on 1 change with doping, which misses; doped tetragonal and cubic films' static permittivity, 41% on 6 values (mark 25%), which misses; yttria-stabilised zirconia's optical permittivity, 9% on 1 value (mark 10%).", "For HfO2 and its alloys alone, the sizes were off by these amounts: static permittivity −31 to +145% (8 values).", "For ZrO2 and its alloys alone, the sizes were off by these amounts: static permittivity −11 to +27% (6 values); optical permittivity +9% (1 value).", "Laboratories differ by up to about half on these permittivities. Stiffnesses, piezoelectric constants, strained films and uncompensated vacancies weren't checked against measurements.", "Against denser k-meshes, in one or two doped cells, the semilocal permittivities, stiffnesses and e33 moved by 0.2% at most, and the shears' e by under 2%, but the one k-point splits tetragonal HfO2's two equal principal values by up to 6%.", "In 16 polar cells VASP, along our DFT code's patterns of shifts, differed on average by 2.9% in the ions' part of ε33, 3.7% in e33 and 0.6% in C33.", "In 3 doped hafnias, the standard deviation between two or three quasi-random arrangements was 0 to 2% in the monoclinic phase's mean static permittivity, 1 to 5% in the polar one's, 18 to 39% in the tetragonal one's and 7 to 43% in e33.", "In 5 doped zirconias, the standard deviation between two or three quasi-random arrangements was 0 to 1% in the monoclinic phase's mean static permittivity, 1 to 10% in the polar one's, 2 to 7% in the tetragonal one's and 3 to 32% in e33."], "doubts": ["Some of these results are doubtful; see the notes after them."], "phases": {"polar orthorhombic (Pca2₁)": {"mean_static_permittivity": {"r²SCAN+rVV10": 24.8, "r²SCAN": 28.9, "PBEsol": 26.2, "LDA": 24.1}, "static_permittivity_11_22_33": {"r²SCAN+rVV10": [19.6, 27.5, 27.2], "r²SCAN": [19.7, 32.5, 34.6], "PBEsol": [21.1, 29.5, 28.1], "LDA": [20.2, 26.8, 25.2]}, "mean_optical_permittivity": {"r²SCAN+rVV10": 4.9, "r²SCAN": 4.84, "PBEsol": 5.35, "LDA": 5.38}, "e33_C_per_m2": {"r²SCAN+rVV10": -1.86, "r²SCAN": -2.84, "PBEsol": -1.75, "LDA": -1.72}, "e31_C_per_m2": {"r²SCAN+rVV10": -3.51, "r²SCAN": -5.7, "PBEsol": -3.28, "LDA": -2.56}, "e32_C_per_m2": {"r²SCAN+rVV10": -2.17, "r²SCAN": -3.17, "PBEsol": -2.05, "LDA": -1.85}, "e15_C_per_m2": {"r²SCAN+rVV10": -0.58, "r²SCAN": -0.81, "PBEsol": -0.58, "LDA": -0.42}, "e24_C_per_m2": {"r²SCAN+rVV10": 0.79, "r²SCAN": 0.59, "PBEsol": 0.85, "LDA": 0.89}, "d33_pm_per_V": {"r²SCAN+rVV10": -2.0, "r²SCAN": -7.7, "PBEsol": -1.8, "LDA": -2.1}, "d31_pm_per_V": {"r²SCAN+rVV10": -12.7, "r²SCAN": -51.5, "PBEsol": -11.7, "LDA": -6.5}, "d32_pm_per_V": {"r²SCAN+rVV10": -2.2, "r²SCAN": -3.0, "PBEsol": -2.2, "LDA": -2.1}, "d15_pm_per_V": {"r²SCAN+rVV10": -8.9, "r²SCAN": -20.7, "PBEsol": -9.4, "LDA": -5.5}, "d24_pm_per_V": {"r²SCAN+rVV10": 10.0, "r²SCAN": 4.4, "PBEsol": 11.6, "LDA": 11.5}, "d33f_pm_per_V": {"r²SCAN+rVV10": -4.87, "r²SCAN": -8.35, "PBEsol": -4.78, "LDA": -4.43}, "C11_C22_C33_GPa": {"r²SCAN+rVV10": [254, 367, 386], "r²SCAN": [127, 339, 358], "PBEsol": [255, 352, 369], "LDA": [325, 375, 389]}, "C23_C13_C12_GPa": {"r²SCAN+rVV10": [125, 66, 87], "r²SCAN": [104, 9, 34], "PBEsol": [122, 71, 91], "LDA": [132, 97, 120]}, "C44_C55_C66_GPa": {"r²SCAN+rVV10": [80, 66, 105], "r²SCAN": [76, 43, 88], "PBEsol": [73, 62, 99], "LDA": [78, 76, 114]}, "Hill_bulk_and_shear_moduli_GPa": {"r²SCAN+rVV10": [168, 95], "r²SCAN": [102, 77], "PBEsol": [167, 90], "LDA": [197, 100]}, "gap_eV": {"r²SCAN+rVV10": 3.4, "r²SCAN": 3.48, "PBEsol": 3.0, "LDA": 2.98}, "lattice_constants_A": {"r²SCAN+rVV10": [5.257, 4.961, 5.011], "r²SCAN": [5.301, 4.974, 5.027], "PBEsol": [5.251, 4.964, 5.01], "LDA": [5.189, 4.924, 4.966]}, "no_value": {"HSE06": "It relaxed to a structure nearer to the Pbcn phase. It ended 0.09 Å rms from the pure Pbcn phase, with 0 atoms over 0.7 Å from its sites, and 0% of the way to the monoclinic phase."}, "what_explains_them_in_r²SCAN+rVV10": {"volume_per_cation_site_A3": 32.67, "density_g_per_cm3": 9.463, "by_element": {"Ga": {"coordination": 5.4, "bond_A": 2.005, "bader_charge_e": 2.02, "mean_born_charge_e": 3.6, "shift_against_O_pm_per_MV_per_cm": 0.73, "shift_against_O_pm_per_percent_of_strain": -0.95}, "Hf": {"coordination": 6.5, "bond_A": 2.115, "bader_charge_e": 2.73, "mean_born_charge_e": 5.25, "shift_against_O_pm_per_MV_per_cm": 0.95, "shift_against_O_pm_per_percent_of_strain": -1.36}, "Nb": {"coordination": 6.2, "bond_A": 2.028, "bader_charge_e": 2.88, "mean_born_charge_e": 6.12, "shift_against_O_pm_per_MV_per_cm": 0.84, "shift_against_O_pm_per_percent_of_strain": -0.99}, "O": {"coordination": 3.2, "bond_A": 2.09, "bader_charge_e": -1.33, "mean_born_charge_e": -2.57}}, "largest_shear_stress_that_the_held_shape_leaves_GPa": 1.1, "anions'_mean_polar_shift_A": 0.235, "effective_polar_frequency_per_cm": 289, "ions'_part_of_the_permittivity_33": {"linear": 22.3, "between fields of ±1 MV/cm": 22.3}, "with_the_ions_clamped": {"e33_C_per_m2": 0.58, "C33_GPa": 460}, "ions'_part_of_e33_C_per_m2": {"linear": -2.44, "between strains of ±0.5%": -2.45}}}, "tetragonal (P4₂/nmc)": {"mean_static_permittivity": {"r²SCAN+rVV10": 44.1, "r²SCAN": 40.3, "PBEsol": 49.4, "LDA": 43.1, "HSE06": 36.5}, "static_permittivity's_principal_values": {"r²SCAN+rVV10": [18.3, 55.4, 58.7], "r²SCAN": [17.9, 47.8, 55.2], "PBEsol": [20.2, 60.9, 67.1], "LDA": [18.4, 31.1, 79.9], "HSE06": [17.5, 41.4, 50.7]}, "mean_optical_permittivity": {"r²SCAN+rVV10": 4.83, "r²SCAN": 4.78, "PBEsol": 5.27, "LDA": 5.33, "HSE06": 4.47}, "gap_eV": {"r²SCAN+rVV10": 3.52, "r²SCAN": 3.64, "PBEsol": 3.07, "LDA": 3.23, "HSE06": 4.93}, "lattice_constants_A": {"r²SCAN+rVV10": [5.263, 5.016, 5.005], "r²SCAN": [5.307, 5.029, 5.012], "PBEsol": [5.254, 5.017, 5.006], "LDA": [5.14, 4.992, 4.959], "HSE06": [5.317, 5.032, 5.009]}, "share_of_Hf_and_Zr_with_eight_bonds_of_those_that_vacancies_allow": {"r²SCAN+rVV10": 0.46, "r²SCAN": 0.38, "PBEsol": 0.42, "LDA": 0.42, "HSE06": 0.33}, "no_value": {"r²SCAN+rVV10": "It's unstable against some strain, so nothing that rests on its stiffness is given."}, "what_explains_them_in_r²SCAN+rVV10": {"volume_per_cation_site_A3": 33.03, "density_g_per_cm3": 9.361, "by_element": {"Ga": {"coordination": 4.5, "bond_A": 1.91, "bader_charge_e": 2.02, "mean_born_charge_e": 3.47, "shift_against_O_pm_per_MV_per_cm": 3.52}, "Hf": {"coordination": 6.3, "bond_A": 2.112, "bader_charge_e": 2.73, "mean_born_charge_e": 5.26, "shift_against_O_pm_per_MV_per_cm": 9.65}, "Nb": {"coordination": 5.3, "bond_A": 1.977, "bader_charge_e": 2.87, "mean_born_charge_e": 6.19, "shift_against_O_pm_per_MV_per_cm": 3.58}, "O": {"coordination": 2.9, "bond_A": 2.067, "bader_charge_e": -1.33, "mean_born_charge_e": -2.58}}, "largest_shear_stress_that_the_held_shape_leaves_GPa": 0.5, "anions'_mean_tetragonal_shift_along_a_b_c_A": [0.38, 0.02, 0.02], "effective_polar_frequency_per_cm": 205, "ions'_part_of_the_permittivity_33": {"linear": 53.6, "between fields of ±1 MV/cm": 174.1}}}, "monoclinic (P2₁/c)": {"mean_static_permittivity": {"r²SCAN+rVV10": 19.6, "r²SCAN": 20.1, "PBEsol": 20.8, "LDA": 19.7, "HSE06": 19.4}, "static_permittivity's_principal_values": {"r²SCAN+rVV10": [16.1, 20.4, 22.3], "r²SCAN": [16.7, 20.8, 22.9], "PBEsol": [17.2, 21.5, 23.6], "LDA": [16.2, 20.5, 22.3], "HSE06": [16.2, 20.0, 21.9]}, "mean_optical_permittivity": {"r²SCAN+rVV10": 4.77, "r²SCAN": 4.74, "PBEsol": 5.2, "LDA": 5.22, "HSE06": 4.42}, "Hill_bulk_and_shear_moduli_GPa": {"r²SCAN+rVV10": [206, 89]}, "gap_eV": {"r²SCAN+rVV10": 3.32, "r²SCAN": 3.37, "PBEsol": 2.88, "LDA": 2.85, "HSE06": 4.58}, "lattice_constants_A": {"r²SCAN+rVV10": [5.285, 5.053, 5.089], "r²SCAN": [5.31, 5.07, 5.093], "PBEsol": [5.277, 5.054, 5.098], "LDA": [5.218, 5.008, 5.064], "HSE06": [5.309, 5.077, 5.09]}, "what_explains_them_in_r²SCAN+rVV10": {"angles_deg": [90.0, 90.0, 98.5], "volume_per_cation_site_A3": 33.6, "density_g_per_cm3": 9.203, "by_element": {"Ga": {"coordination": 5.3, "bond_A": 1.99, "bader_charge_e": 2.03, "mean_born_charge_e": 3.61, "shift_against_O_pm_per_MV_per_cm": 0.92}, "Hf": {"coordination": 6.6, "bond_A": 2.115, "bader_charge_e": 2.72, "mean_born_charge_e": 5.19, "shift_against_O_pm_per_MV_per_cm": 0.54}, "Nb": {"coordination": 6.3, "bond_A": 2.027, "bader_charge_e": 2.88, "mean_born_charge_e": 6.11, "shift_against_O_pm_per_MV_per_cm": 0.52}, "O": {"coordination": 3.3, "bond_A": 2.092, "bader_charge_e": -1.33, "mean_born_charge_e": -2.55}}, "largest_shear_stress_that_the_held_shape_leaves_GPa": 0.9, "effective_polar_frequency_per_cm": 331, "ions'_part_of_the_permittivity_33": {"linear": 15.5, "between fields of ±1 MV/cm": 15.5}}}}, "changes": {"from": "HfO2, stress-free", "the polar phase's mean static permittivity": {"r²SCAN+rVV10": 3.9, "r²SCAN": 7.3, "PBEsol": 3.9, "LDA": 3.0, "methods_agree_on_the_sign": "yes"}, "the polar phase's e33, in C/m²": {"r²SCAN+rVV10": -0.46, "r²SCAN": -1.57, "PBEsol": -0.41, "LDA": -0.25, "methods_agree_on_the_sign": "yes"}, "the polar phase's d33 with its plane clamped, in pm/V": {"r²SCAN+rVV10": -1.45, "r²SCAN": -5.25, "PBEsol": -1.36, "LDA": -0.79, "methods_agree_on_the_sign": "yes"}, "the tetragonal phase's mean static permittivity": {"r²SCAN+rVV10": -35.5, "r²SCAN": -81.8, "PBEsol": -36.0, "LDA": -13.1, "HSE06": -44.8, "methods_agree_on_the_sign": "yes"}, "the monoclinic phase's mean static permittivity": {"r²SCAN+rVV10": 2.3, "r²SCAN": 2.5, "PBEsol": 2.6, "LDA": 2.2, "HSE06": 2.4, "methods_agree_on_the_sign": "yes"}}, "r²SCAN+rVV10_structure_of_the_polar_phase": {"cell_A": [[10.513, 0.0, 0.0], [0.0, 9.923, 0.0], [0.0, 0.0, 10.023]], "fractional_positions": {"Ga": "0.9739 0.0028 0.9895; 0.5180 0.7419 0.7333; 0.4703 0.5048 0.4938; 0.2207 0.2393 0.9923", "Hf": "0.9844 0.9902 0.5024; 0.0107 0.7632 0.7541; 0.0152 0.7652 0.2471; 0.9875 0.4924 0.9972; 0.9897 0.4929 0.4993; 0.0171 0.2550 0.7525; 0.0220 0.2503 0.2440; 0.7586 0.9880 0.7495; 0.7694 0.9934 0.2471; 0.7315 0.7601 0.9982; 0.7323 0.7533 0.4993; 0.7727 0.4958 0.2496; 0.7326 0.2571 0.0067; 0.7386 0.2581 0.5003; 0.4855 0.9942 0.9933; 0.4867 0.9857 0.5104; 0.5160 0.7593 0.2526; 0.4862 0.4944 0.0017; 0.5166 0.2602 0.7500; 0.2639 0.9917 0.7566; 0.2704 0.9973 0.2463; 0.2344 0.7614 0.0061; 0.2362 0.7596 0.5071; 0.2378 0.2566 0.5043", "Nb": "0.7681 0.4896 0.7505; 0.5170 0.2637 0.2593; 0.2699 0.4936 0.7557; 0.2662 0.4887 0.2502", "O": "0.8531 0.8506 0.8675; 0.8842 0.8524 0.6224; 0.8635 0.8554 0.3726; 0.8937 0.8644 0.1181; 0.9329 0.5874 0.8185; 0.8171 0.5860 0.5790; 0.9352 0.5959 0.3260; 0.8197 0.5939 0.0720; 0.8575 0.3578 0.8721; 0.8959 0.3570 0.6246; 0.8643 0.3591 0.3751; 0.8951 0.3593 0.1237; 0.9279 0.0894 0.8202; 0.8171 0.0897 0.5740; 0.9329 0.0925 0.3272; 0.8210 0.0952 0.0742; 0.5991 0.8708 0.8671; 0.6348 0.8863 0.6218; 0.6149 0.8982 0.3734; 0.6397 0.8973 0.1206; 0.6855 0.6395 0.8207; 0.5661 0.6476 0.5687; 0.6825 0.6585 0.3211; 0.5680 0.6583 0.0756; 0.6125 0.3914 0.8814; 0.6574 0.3808 0.6422; 0.5987 0.3907 0.3912; 0.6427 0.3939 0.1350; 0.6737 0.1459 0.8395; 0.5724 0.1548 0.5779; 0.6847 0.1679 0.3171; 0.5656 0.1633 0.0861; 0.3483 0.8706 0.8889; 0.3876 0.8479 0.6370; 0.3657 0.8618 0.3797; 0.3945 0.8628 0.1282; 0.4290 0.5970 0.8224; 0.3136 0.5884 0.5815; 0.4271 0.5927 0.3253; 0.3171 0.5905 0.0831; 0.3552 0.3619 0.8809; 0.3953 0.3649 0.6247; 0.3564 0.3599 0.3725; 0.4071 0.3692 0.1419; 0.4314 0.0945 0.8195; 0.3206 0.0882 0.5741; 0.4392 0.1061 0.3290; 0.3204 0.1028 0.0735; 0.0997 0.8909 0.8908; 0.1344 0.8937 0.6336; 0.1143 0.8878 0.3831; 0.1510 0.8808 0.1412; 0.1842 0.6518 0.8204; 0.0674 0.6611 0.5729; 0.1880 0.6463 0.3234; 0.0693 0.6526 0.0750; 0.1138 0.3968 0.8732; 0.1462 0.3969 0.6295; 0.1163 0.3944 0.3716; 0.1580 0.3788 0.1246; 0.1823 0.1605 0.8219; 0.0699 0.1599 0.5737; 0.1834 0.1554 0.3295; 0.0678 0.1463 0.0707"}}, "notes_on_the_results": {"doubts": ["The polar phase's softest strain has a modulus of 64 GPa in r²SCAN+rVV10, 36 GPa in r²SCAN, 60 GPa in PBEsol and 72 GPa in LDA, so the constants d that involve it are uncertain.", "The methods disagree widely on the polar phase's e33, in C/m²: from -2.84 to -1.72.", "In every method the tetragonal cell has distorted with the cell's own period, and only 33 to 46% of the Hf and Zr that could have eight bonds keep them. That can halve its permittivity.", "In r²SCAN+rVV10 the tetragonal cell would deform if it were wholly free, so its permittivity is only that of a held cell. The other methods weren't tested for that.", "The tetragonal phase's ions don't respond linearly to fields of ±1 MV/cm in r²SCAN+rVV10, so its linear values may hold only for much smaller ones."]}, "run_times": ["one phase's search with PET-MAD, and its r²SCAN+rVV10 relaxations in our DFT code, 6 runs (96 atoms): 306 to 800 s each on 8 vCPUs (AMD EPYC).", "r²SCAN+rVV10 relaxations and responses to fields and strains, for 3 phases, in our DFT code (96 atoms): 5,801 s on 16 vCPUs (AMD EPYC).", "the phases relaxed again in r²SCAN, in our DFT code, with steps from PET-MAD (96 atoms): 340 s on 8 vCPUs (AMD EPYC).", "r²SCAN relaxations and responses to fields and strains, for 3 phases, in our DFT code (96 atoms): 2,997 s on 16 vCPUs (AMD EPYC).", "the phases relaxed again in PBEsol, in our DFT code, with steps from PET-MAD (96 atoms): 141 s on 8 vCPUs (AMD EPYC).", "PBEsol relaxations and responses to fields and strains, for 3 phases, in our DFT code (96 atoms): 2,174 s on 16 vCPUs (AMD EPYC).", "the phases relaxed again in LDA, in our DFT code, with steps from PET-MAD (96 atoms): 264 s on 8 vCPUs (AMD EPYC).", "LDA relaxations and responses to fields and strains, for 3 phases, in our DFT code (96 atoms): 1,728 s on 16 vCPUs (AMD EPYC).", "HSE06 relaxations and responses to fields and strains, for 3 phases, in our DFT code (96 atoms): 546 s on one H200."]}